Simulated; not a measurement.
{"formula": "Hf6MnP2", "space_group": "P-62m", "property": "orbital make-up of the electronic states", "method": {"name": "r²SCAN, with Löwdin's projections of the states", "program": "our DFT code", "known_error": "In our tests on 61 crystals, our DFT code and VASP agreed within 0.05 eV on a centre and 1 point on a share nine times in ten, but another choice of orbitals often changes a share by 10 to 60% of itself, and typically moves a centre by 0.1 eV, or by 0.3 for an early metal's d and 0.7 for a metal's p."}, "notes": ["Our DFT code projects the states on free atoms' orbitals, made orthogonal by Löwdin's method, and our own script averages over energy, so counts and shares are approximate.", "A shell's centre is the mean energy of the middle 80% of its filled states, over all its element's atoms, and its marks are the means around their 10% and 90% points. Its count includes its share of the bonds, so a formally empty shell has one too.", "Energies are from the Fermi level, and states are counted down to −12 eV, or −17 for Hf 5d and P 3p. A shell may have gaps between its marks, so its centre is a mean and needn't be a level. Weight in a distant band can pull a mark far out, and the centre too.", "Densities of states are of both spins, and are converged to about 5%, except beside narrow peaks and in dips. Those at the Fermi level are averaged over about 0.1 eV, so beside a steep edge they take in its tail.", "The rest of the states lies in shells that aren't named, such as most elements' outer s, or in no orbital, as between the atoms. Most metals' empty p shells aren't projected on, so their neighbours' counts and shares take in part of that weight.", "These states are calculated without spin–orbit coupling, which would split Hf 5d.", "The remaining notes are on the crystal's structure and ground state.", "r²SCAN can give a metal moments that are too large, or that the real one lacks, and can choose the wrong order."], "values": {"filled_shells": {"Hf 5d": {"electrons_per_atom": 3.1, "centre_eV": -2.13, "lower_mark_eV": -5.7, "upper_mark_eV": -0.4}, "Mn 3d": {"electrons_per_atom": 5.8, "centre_eV": -2.35, "lower_mark_eV": -3.3, "upper_mark_eV": -0.7}, "P 3p": {"electrons_per_atom": 3.8, "centre_eV": -4.24, "lower_mark_eV": -5.9, "upper_mark_eV": -2.0}}, "states_at_the_fermi_level_per_eV_per_atom": 0.51, "mean_states_per_eV_per_atom_in_ranges_from_the_fermi_level": {"−1.5 to 0 eV": 0.82, "−0.3 to 0 eV": 0.55, "0 to 0.3 eV": 0.61, "0 to 1.5 eV": 0.63}, "shares_at_the_fermi_level_percent": {"Hf 5d": 78, "Mn 3d": 12, "P 3p": 2, "the rest": 8}, "states_at_the_fermi_level_per_eV_per_atom_of_its_element": {"Hf 5d": 0.6, "Mn 3d": 0.55, "P 3p": 0.055}}, "structure": {"cell": {"a": 7.247, "c": 3.6}, "sites": [["Hf", "3f", 0.4131, 0, 0], ["Hf", "3g", 0.7472, 0, 0.5], ["Mn", "1a", 0, 0, 0], ["P", "2d", "1/3", "2/3", 0.5]], "relaxed_in": "r²SCAN", "starting_structure": "a calculated one from the Alexandria database"}, "ground_state": {"method": "r²SCAN", "program": "our DFT code", "energy_above_hull_meV_per_atom": 91, "magnetic_order": "antiferromagnetic"}, "notes_on_the_results": {"notes": ["Within 1.5 eV of the Fermi level the density of states, per eV and atom and averaged over about 0.1 eV, is highest (1.11) at −1.10 eV. It stays above half of that from −1.48 to −0.18 eV. Within 1.5 eV of the Fermi level it is lowest (0.48) at +0.95 eV."]}, "run_times": {"this_property": ["Our DFT code, r²SCAN single point with density of states (18 atoms, 150 k-points, 972-point k-mesh for the density of states, spin-polarised): 4.4 min on 16 vCPUs (AMD EPYC)."]}}